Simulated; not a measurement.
{"formula": "Fe3Rh4Pt", "space_group": "Pmma", "property": "altermagnetism and spin splitting", "method": {"name": "r²SCAN", "program": "dft", "known_error": "Its classing of a given order agreed with a second analysis for all 137 antiferromagnets in our tests, so it is as sure as the calculated order and structure."}, "notes": ["In the calculated order, spins are opposed in all of the Fe1–Fe2 pairs at 2.75 Å and in none of the Fe2–Fe3 pairs at 2.76 Å. An element's sites are numbered as they come in the structure. The real crystal's pattern can be another.", "The values leave out spin–orbit coupling.", "The remaining notes are on the crystal's structure and ground state.", "r²SCAN puts the magnetic metals Cr, Fe and Co too low in energy beside many of their compounds, so one that has been made can seem unstable, most of all where that element is among its competing phases.", "r²SCAN can give a metal moments that are too large, or that the real one lacks, and can choose the wrong order."], "values": {"is_altermagnet": false, "largest_spin_moment_within_a_sphere_μB": 3.43, "best_other_order_less_best_altermagnet_meV_per_magnetic_atom": -48}, "structure": {"cell": {"a": 8.705, "b": 5.524, "c": 4.508}, "sites": [["Fe", "2a", 0, 0, 0], ["Fe", "2e", 0.25, 0, 0.3731], ["Fe", "2f", 0.25, 0.5, 0.3623], ["Rh", "4h", 0, 0.2443, 0.5], ["Rh", "4k", 0.25, 0.247, 0.8668], ["Pt", "2b", 0, 0.5, 0]], "relaxed_in": "r²SCAN", "starting_structure": "a calculated one from the Alexandria database"}, "ground_state": {"method": "r²SCAN", "program": "dft", "energy_above_hull_meV_per_atom": 88, "magnetic_order": "antiferromagnetic"}, "notes_on_the_results": {"notes": ["It isn't an altermagnet, since a translation takes one spin's atoms to the other's, which makes the two spins' bands the same at every k-point. Of the orders that were searched, the best altermagnet lies 48 meV per Fe higher. That compares the best order of each sort on the structure and k-points of the search's rougher runs, and so leaves out what each gains by relaxing."]}}